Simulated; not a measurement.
{"property": "adsorption energy", "adsorbate": "aniline", "adsorbate_name": "aniline", "adsorbate_formula": "C6H7N", "surface": "α-quartz SiO₂(0001) with 9.7 geminal silanols per nm²", "series": ["Adsorption of ammonia and the primary amines, RNH2, on α-quartz SiO₂(0001) with 9.7 geminal silanols per nm², changing the group R", "Adsorption of substituted benzenes on α-quartz SiO₂(0001) with 9.7 geminal silanols per nm², changing the substituent", "Adsorption of aniline on hydroxylated SiO₂, changing its form and face", "Adsorption of aniline on α-quartz SiO₂(0001), changing how the surface is ended"], "definition": "The energy of the slab with one adsorbate, less those of the relaxed clean slab and the free adsorbate, so that a negative one means binding. It has no zero-point, thermal or spin–orbit term.", "method": "Plane-wave PAW DFT, with a dipole correction and Gaussian smearing of 0.01 eV, extrapolated to none. r²SCAN+rVV10 relaxed the slabs at a cutoff of 570 eV with the Γ point. rev-vdW-DF2, RPBE-D3, HSE06-D3 and ωB97M-V are self-consistent single points on those structures, at 510 eV (570 for ωB97M-V). D3 is the dftd3 library's, with zero damping for RPBE and Becke–Johnson damping for HSE06. The free adsorbate is in a box, at Γ, relaxed from a conformer that the learned potential OrbMol chose. The DFT code's cutoffs are the middle of a smooth edge, and its single points have its search for lower electronic states. The slab's runs have no spin, and that with the adsorbate was tested for a magnetic state.", "slab": "The slab was cut from the bulk crystal, with five planes of Si. Its lowest layers are held at the bulk's places, and their cut bonds are capped with OH. Its top was annealed with the learned potential PET-MAD-S 1.6, and r²SCAN+rVV10 then chose among several forms. Its cell has 35 Si, 84 O and 28 H, and one adsorbate on one side, which is 0.70 per nm².", "search": "The learned potential PET-MAD with D3 and another learned potential proposed poses from 240 starts and 52 further moves. DFT took a few steps in 10 trials, and went on to relax 4. The search was for the whole molecule, and didn't look for its reactions, whose products may lie much lower. Starts were put in contact, so a barrier may lie between the gas and a structure here.", "known_errors": "Against 14 measured energies of small molecules on hydroxylated silica, r²SCAN+rVV10 failed our check. It missed them by 0.51 eV on average (95% of their mean), mostly binding too strongly, and changes between like cases by 0.30 eV (326%). The other methods' errors in the energies were 83% in rev-vdW-DF2, 78% in RPBE-D3, 101% in HSE06-D3 and 93% in ωB97M-V. All but one of those cases set a powder against the best site of a small patch of glass, which has deep hollows and strained Si. They leave out additions across a Si–O bond, by a rule made after the first results. On quartz, the one crystal, r²SCAN+rVV10's error was 5%. In 76 adsorptions of molecules on silicon and, less often, its oxide and nitride, mostly weak ones, the mean differences from our values corrected to CCSD(T) were 8% (0.05 eV) for r²SCAN+rVV10, 10% for rev-vdW-DF2, 12% for ωB97M-V, 15% for RPBE-D3 and 17% for HSE06-D3. In 70 random cases, two searches that were at least as thorough as this one differed by over 0.05 eV in five (by up to 1.2 eV, or about 50%), and in a sixth only one of them found a minimum with the molecule whole. So a lower structure is missed in a few per cent or more. In 25 cases, 1.3 to 2 times the area moved the energy by 0.02 eV on average (1%), and 0.19 at most. In 27 cases on nine crystalline faces, a slab half as thick again moved it by 0.01 eV on average (1%) and 0.08 at most, but on rutile TiO₂(110) the thickness moved it by up to 0.3 eV (12%).", "adsorption_energy_eV": {"r²SCAN+rVV10": -0.67, "rev-vdW-DF2": -0.63, "RPBE-D3": -0.58, "HSE06-D3": -0.72, "ωB97M-V": -0.64}, "agreement": "The 5 functionals agree on the sign. They span 0.14 eV, or 21% of r²SCAN+rVV10's value.", "log10_of_the_desorption_rate_per_s": {"about": "Only an estimate, which takes the binding energy for the barrier. Its prefactor of 1e16 per second is assumed, and could be off by two or three powers of ten. Each 0.1 eV of error in the energy is about another, and r²SCAN+rVV10 mostly binds too strongly, so the true rate is probably higher, and may lie outside the range. A reaction may come first.", "150 °C": {"r²SCAN+rVV10": 8, "range_over_the_functionals": [7, 9]}, "300 °C": {"r²SCAN+rVV10": 10, "range_over_the_functionals": [10, 11]}}, "in_r²SCAN+rVV10": {"geometry": {"about": "A bond here is a distance within 0.4 Å of the sum of two covalent radii, or 0.3 Å with H.", "binding": "No atom of it is within bonding distance of the surface. It donates 1 hydrogen bond and accepts 1 hydrogen bond.", "hydrogen_bonds_ang": [{"surface O–H···N": 1.62}, {"adsorbate N–H···O": 2.17}], "height_of_its_lowest_N_over_the_outermost_O_ang": 2.2, "its_most_changed_bonds_free_and_adsorbed_ang": {"C–N": [[1.39, 1.42]]}, "largest_move_in_the_slab_but_for_H_ang": {"O": 0.36}, "shortest_distance_to_its_periodic_images_ang": 7.37}, "parts_of_the_energy_eV": {"straining_the_slab": 0.32, "straining_the_adsorbate": 0.05, "joining_the_two_in_those_shapes": -1.04}, "rVV10's_term_within_the_whole_eV": -0.27, "bader_charges_e": {"net_on_the_adsorbate's_atoms": 0.09, "at_its_closest_bonds_before_and_after": {"surface H (which had bonds to 1 O)": [0.64, 0.64], "adsorbate N (which had bonds to 1 C and 2 H)": [-1.15, -1.15], "adsorbate H (which had bonds to 1 N)": [0.39, 0.43], "surface O (which had bonds to 1 H and 1 Si)": [-1.5, -1.51]}}, "dipole_of_the_free_adsorbate_debye": 1.7, "shift_of_the_vacuum_level_on_adsorption_eV": -0.52, "other_relaxed_structures": [{"binding": "No atom of it is within bonding distance of the surface, and it has no ordinary hydrogen bond.", "energy_from_the_same_zero_eV": -0.53}], "structure": {"about": "In Å, from the slab's nearest atom, with z along the outward normal.", "cell_ang": [[12.878, 0.0, 0.0], [-6.439, 11.153, 0.0], [0.0, 0.0, 30.0]], "adsorbate": ["N -0.90 -0.50 1.26", "C -0.38 -1.74 1.73", "C -1.08 -2.92 1.51", "C -0.53 -4.13 1.92", "C 0.71 -4.17 2.54", "C 1.40 -2.98 2.75", "C 0.87 -1.77 2.34", "H -0.85 0.23 1.96", "H -1.84 -0.56 0.88", "H -2.05 -2.90 1.04", "H -1.08 -5.05 1.74", "H 1.14 -5.11 2.85", "H 2.38 -3.00 3.23", "H 1.42 -0.85 2.49"], "nearest_atoms_of_the_slab": ["H 0.00 0.00 0.00", "O -2.94 -0.36 -0.98", "O -3.46 -3.02 -0.88", "H -3.30 -1.27 -1.04", "O 0.60 0.34 -0.74", "H 0.32 -4.71 -0.78", "O -1.75 -5.13 -1.12", "H -2.16 -6.01 -0.97", "Si -2.47 -3.89 -1.85", "H -4.41 -3.25 -0.92", "O 1.27 -4.52 -0.83", "O -1.22 -2.96 -2.29", "Si -3.44 0.92 -1.82", "H 1.63 -2.80 -0.90", "O 2.05 -1.93 -1.08", "H 0.80 1.97 -0.92", "Si 1.33 -0.66 -1.79"]}}, "orbital_levels_from_the_vacuum_eV": {"about": "A thin slab's edges differ from a thick crystal's, and may be those of either face. An empty level within 1.2 eV of the vacuum is left out.", "r²SCAN+rVV10": {"clean_slab_over_the_whole_zone": {"highest_filled": -8.37, "lowest_empty": -1.91}, "free_adsorbate": {"highest_filled": -5.13}, "with_the_adsorbate_on_the_mesh": {"highest_filled": -5.84, "lowest_empty": -1.4, "shares_of_those_on_the_adsorbate": [0.93, 0.03]}}, "HSE06": {"clean_slab_over_the_whole_zone": {"highest_filled": -9.29, "lowest_empty": -1.64}, "free_adsorbate": {"highest_filled": -5.62}, "with_the_adsorbate_on_the_mesh": {"highest_filled": -6.3, "shares_of_those_on_the_adsorbate": [0.94]}}}, "runs_below": "They are those on the slab with its adsorbate, and any that ran out of memory. The references' had like inputs, and are left out with their warnings. The first steps were stopped after six on purpose, which the DFT code can call a failure.", "run_times": ["relaxations with a learned potential, and not DFT (161 atoms): 44 s on one shared H100.", "search for poses with the learned potential PET-MAD-S 1.6.0 and D3 (161 atoms): 2,128 s on 16 vCPUs (AMD EPYC).", "r²SCAN+rVV10 first steps from several poses in the DFT code, 3 runs (161 atoms): 242 to 454 s each on 8 vCPUs (AMD EPYC).", "r²SCAN+rVV10 relaxation, 4 runs (161 atoms): 183 to 384 s each on 8 vCPUs (AMD EPYC).", "r²SCAN+rVV10 single point, 3 runs (161 atoms): 281 to 437 s each on 8 vCPUs (AMD EPYC).", "rev-vdW-DF2 and RPBE single points (161 atoms): 52 s on 8 vCPUs (AMD EPYC).", "HSE06 single point (161 atoms): 20 s on one H200.", "ωB97M-V single point (161 atoms): 19 s on one H200."]}